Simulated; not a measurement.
{"formula": "Cu6PaO8Cl", "space_group": "Fm-3m", "property": "band gap", "method": {"name": "HSE06, without phonons or spin–orbit coupling, but for the values that name the coupling", "program": "dft", "known_error": "In our tests on nine magnetic oxides of copper, HSE06's gap was always wider than the measured one, by 1.4 eV on average."}, "notes": ["HSE06's band edges were sought on its k-mesh, at points where the ground state's bands lie at or near their edges, and where its own levels pointed to a narrower gap. So a place that symmetry doesn't fix is usually taken from those bands, and is only rough.", "Excitations within a partly filled d shell can absorb light far below this gap.", "That is with the moments along c, and is only an estimate, since a magnet's band edges may be other states in the two methods.", "Coordinates of k are in the reciprocal axes of the conventional cell.", "The remaining notes are on the crystal's structure and ground state.", "Few compounds of Pa have been made, so a missing competing phase is likelier than usual.", "r²SCAN can choose the wrong magnetic order, or give one to a crystal that really has none."], "structure": {"cell": {"a": 9.302}, "sites": [["Cu", "24d", 0, 0.25, 0.25], ["Pa", "4a", 0, 0, 0], ["O", "32f", 0.1419, 0.1419, 0.1419], ["Cl", "4b", 0.5, 0.5, 0.5]], "relaxed_in": "r²SCAN", "starting_structure": "a guess, made by putting other elements into another crystal's structure, and relaxing or resizing it with learned potentials"}, "values": {"band_gap_eV": 3.1, "gap_type": "indirect", "valence_top_at": "X", "conduction_bottom_at": "near k = (0.82, 0.45, 0.04)", "least_direct_gap_eV": 3.31, "least_direct_gap_at": "Γ", "band_gap_with_spin_orbit_eV": 3.09, "sizes_of_the_largest_moments_within_atomic_spheres_μB": {"Cu": 0.72}}, "ground_state": {"method": "r²SCAN", "program": "dft", "energy_above_hull_meV_per_atom": 0, "band_gap_eV": 0.82, "band_gap_with_spin_orbit_eV": 0.81, "magnetic_order": "antiferromagnetic"}, "notes_on_the_results": {"notes": ["HSE06's result is from a start with the d or f orbitals filled another way.", "From the usual start a spin shrank or turned over, and the run ended 1 meV per atom higher, with no atom moved.", "The gap with spin–orbit coupling is HSE06's, less the 0.01 eV that the coupling takes from the gap in r²SCAN on this structure.", "The remaining notes are on the crystal's structure and ground state.", "The crystal's relaxation began in space group R3m with 16 atoms in the primitive cell, and ended within 0.03 Å of the higher symmetry of space group Fm-3m."]}, "run_times": {"this_property": ["HSE06 single point with band energies, 2 runs (16 atoms, 60 k-points, bands at 12 k-points, spin-polarised): 14 to 38 min each on 16 vCPUs (Intel Xeon).", "PBEsol+U single point, 2 runs (16 atoms, 3×3×3 k-mesh, spin-polarised): 53 to 71 s each on 4 vCPUs (Intel Xeon).", "PBEsol+U search for the lowest filling of the orbitals (16 atoms, 3×3×3 k-mesh, spin-polarised, light settings): 70 s on 4 vCPUs (Intel Xeon).", "Together these used 14 vCPU-hours."]}}